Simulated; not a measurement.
{"layers_of": "O", "formula": "O", "series": "Only the coverage changes.", "face": "HfN(100)", "about": "Part of a network of reactions for the thermal atomic layer deposition of HfN on itself. The slab was cut from the crystal at rev-vdW-DF2's lattice (a = 4.529 Å), and is 6.9 Å thick, with its lowest 50% of atoms held and Hf and N outermost. In rev-vdW-DF2 it had the lowest surface energy of 6 endings with the film's own formula, of 6 low-index faces that aren't polar, each in its smallest cell. In rev-vdW-DF2's tests of this slab with Cl, CO and an adatom, a finer k-mesh than the energies' moved an energy of adsorption by up to 0.02 eV (1.1%), a wider cell (where the site was the same) by 0.01 eV (0.6%), and more held layers by 0.07 eV (3.0%), where the percentages are of those energies' mean size. Its low work function can bring the program's warning of density in the vacuum, but 7.5 Å more vacuum moved the energies of NH₃, NH₂ and Br by at most 0.001 eV (0.1% of their binding). Vibrations are taken on a rigid slab, so by the reduced mass the stretch of a bond to one of its N, other than H's, can be a quarter or more too low.", "method": "Plane-wave PAW DFT in our DFT code. rev-vdW-DF2 made the structures and vibrations, from starts that learned potentials proposed, and r²SCAN+rVV10, optB88-vdW and RPBE are single points on those structures. optB88-vdW is close kin to rev-vdW-DF2, so their agreement shows little. RPBE has no dispersion, so it binds large fragments too weakly, to the slab and to each other. A star marks what is adsorbed. Energies are electronic, with no zero-point energy unless they say so. PET-MAD ran with D3 dispersion. The slab is Hf40N40, with its lowest 40 atoms held, in a cell of 1.03 nm² by 22.5 Å, with a dipole correction. Its k-mesh is 2×2 shifted for structures and 3×3 for energies, which are extrapolated from a Gaussian smearing of 0.2 eV. Each energy had a search for lower electronic states. rev-vdW-DF2's also tested for a magnet, and the other methods have spin only where it found one. Each layer is the lowest that was found with every copy whole and touching the slab, and with no atom of the slab over about 1.8 Å from its site. It has to repeat with the cell, so an order that doesn't fit is missed. Copies may not come within bonding distance, of about 1.25 single bonds, except by metal, Si or B atoms, or as bare P. Nothing here tests a layer against breaking up, or against a compound of the film.", "known_errors": ["Against 9 binding energies of H, O and small molecules on Ru, Rh and Ir, derived from measurements, the mean absolute error was 0.33 eV (29% of the mean size) in rev-vdW-DF2, 0.49 (43%) in r²SCAN+rVV10, 0.33 (29%) in optB88-vdW and 0.29 (25%) in RPBE. In rev-vdW-DF2, all of them were too strong. RPBE's error is mostly that of NH₃ and two alkanes, which it binds too weakly or not at all. In rev-vdW-DF2, 7 differences between them of over 0.2 eV (0.61 on average) were 25% off, and 100% had the right sign. So rev-vdW-DF2 missed our pass mark (0.2 eV and 25%, with differences under 50% off and 85% right in sign). Trends between faces are barely tested. No measured case had a halogen, a precursor or a large ligand, or was on Mo or a compound.", "Against the 7 densest layers seen in vacuum on Ru and Rh, the mean absolute error was 0.10 of a layer (17% of the mean size) in rev-vdW-DF2, 0.14 (23%) in r²SCAN+rVV10, 0.10 (17%) in optB88-vdW and 0.08 (14%) in RPBE. Ours end where one more molecule binds by under 30 kT, partly at assumed temperatures, and Cl's and Br's were 56% and 31% too dense in rev-vdW-DF2, though slow sticking may limit the measured ones. Against 2 measured falls of binding with coverage on Ru, the mean absolute error was 0.18 eV (41% of the mean size) in rev-vdW-DF2, 0.15 (34%) in r²SCAN+rVV10, 0.18 (40%) in optB88-vdW and 0.07 (16%) in RPBE. So rev-vdW-DF2 met our pass mark (20% in the layers, and 0.2 eV and 50% in the falls). No measured case was of a large ligand, or on Mo or a compound.", "For 42 random fragments and faces, a search twice as long from another seed differed by 0.010 eV a copy on average over 216 counts (4% of their mean change with coverage), and 0.24 at worst, where no atom of the slab had moved by over 0.8 Å. Where one had, it was 0.037 eV a copy on average over 69 counts (11% of their mean change with coverage), and 0.23 at worst.", "In 54 random cases with no spin in the narrower cells, VASP's r²SCAN+rVV10 gave the changes in a copy's mean energy with coverage within 0.011 eV of this program's on average (2.4% of their mean size), and 0.05 eV at worst."], "search": "At each count the learned potential PET-MAD began 64 to 80 relaxations, of ordered and random arrangements and of changes to the lowest. Another learned potential also ranked the lowest, with short anneals. DFT relaxed up to 4 of each count, and a lower one may exist.", "reaction": "½ O2(g) → O*", "how_to_read": "A further copy's energy is the mean for those added since the row before. Structures have z from the clean slab's highest atom. Only the last listed copy vibrates, with everything else still, and it needn't be a typical one.", "clean_face_in_rev-vdW-DF2": {"sides_Å": [[10.13, 0.0], [0.0, 10.13]], "repeats_of_its_smallest_cell": 10, "work_function_eV": 2.87, "highest_atoms_Å": "Hf 6.09 7.09 -2.32; Hf 7.10 4.05 -2.32; Hf 8.11 1.01 -2.32; Hf 3.05 6.08 -2.32; Hf 4.06 3.04 -2.32; Hf 5.07 0.00 -2.32; Hf 0.01 5.06 -2.32; Hf 1.02 2.03 -2.32; Hf 2.03 9.12 -2.32; Hf 9.12 8.10 -2.32; N 7.10 9.12 -2.30; N 8.11 6.08 -2.30; N 9.13 3.04 -2.30; N 4.06 8.10 -2.30; N 5.07 5.06 -2.30; N 6.09 2.03 -2.30; N 1.02 7.09 -2.30; N 2.03 4.05 -2.30; N 3.05 1.01 -2.30; N 0.01 0.00 -2.30; Hf 7.10 9.11 -0.14; Hf 8.11 6.08 -0.14; Hf 9.12 3.04 -0.14; Hf 4.06 8.10 -0.14; Hf 5.07 5.06 -0.14; Hf 6.09 2.02 -0.14; Hf 1.02 7.09 -0.14; Hf 2.03 4.05 -0.14; Hf 3.05 1.01 -0.14; Hf 0.01 0.00 -0.14; N 6.09 7.09 0.00; N 7.10 4.05 0.00; N 8.11 1.01 0.00; N 3.05 6.08 0.00; N 4.06 3.04 0.00; N 5.07 0.00 0.00; N 0.01 5.06 0.00; N 1.02 2.02 0.00; N 2.04 9.11 0.00; N 9.13 8.10 0.00"}, "layers": [{"copies": 1, "per_nm²": 1.0, "each_further_copy_eV": {"rev-vdW-DF2": -3.55, "r²SCAN+rVV10": -3.9, "optB88-vdW": -3.72, "RPBE": -3.21, "range": "0.69 eV, 19% of their mean size (0.35 eV without RPBE)", "signs": "agree"}, "in_rev-vdW-DF2": {"copies_by_their_bonds": {"O to 2 Hf": 1}, "bonds_to_the_slab_Å": {"O–Hf": "2.04"}, "mean_bader_charge_e": -1.2, "work_function_eV": 3.2, "largest_move_of_a_slab_atom_Å": 0.3, "the_last_copy's_wavenumbers_cm-1": "317 332 535", "structure_Å": "O 0.52 3.54 1.53"}}, {"copies": 4, "per_nm²": 3.9, "mean_of_all_copies_eV": {"rev-vdW-DF2": -3.75, "r²SCAN+rVV10": -4.14, "optB88-vdW": -3.98, "RPBE": -3.54}, "in_rev-vdW-DF2": {"copies_by_their_bonds": {"O to 2 Hf": 4}, "bonds_to_the_slab_Å": {"O–Hf": "1.93 to 2.04"}, "to_the_nearest_other_copy_Å": "3.18 to 3.33", "mean_bader_charge_e": -1.22, "work_function_eV": 4.18, "largest_move_of_a_slab_atom_Å": 1.41, "the_last_copy's_wavenumbers_cm-1": "234 480 595", "structure_Å": "O 4.19 4.75 2.20; O 7.38 5.96 1.87; O 8.01 2.70 1.54; O 1.19 3.71 2.01"}}, {"copies": 6, "per_nm²": 5.8, "mean_of_all_copies_eV": {"rev-vdW-DF2": -3.73, "r²SCAN+rVV10": -4.1, "optB88-vdW": -3.95, "RPBE": -3.5}, "in_rev-vdW-DF2": {"copies_by_their_bonds": {"O to 2 Hf": 6}, "bonds_to_the_slab_Å": {"O–Hf": "1.91 to 2.04"}, "to_the_nearest_other_copy_Å": "3.02 to 3.39", "mean_bader_charge_e": -1.17, "work_function_eV": 4.95, "largest_move_of_a_slab_atom_Å": 1.49, "the_last_copy's_wavenumbers_cm-1": "264 473 636", "structure_Å": "O 6.29 1.12 2.15; O 1.35 6.00 1.84; O 5.33 4.13 1.78; O 1.50 10.69 1.49; O 5.19 8.46 1.76; O 9.82 3.40 1.86"}}, {"copies": 7, "per_nm²": 6.8, "mean_of_all_copies_eV": {"rev-vdW-DF2": -3.57, "r²SCAN+rVV10": -3.9, "optB88-vdW": -3.77, "RPBE": -3.32}, "in_rev-vdW-DF2": {"copies_by_their_bonds": {"O to 2 Hf": 6, "O to 2 Hf and 1 N": 1}, "bonds_to_the_slab_Å": {"O–Hf": "1.89 to 2.22", "O–N": "1.48"}, "to_the_nearest_other_copy_Å": "2.80 to 3.17", "mean_bader_charge_e": -1.13, "work_function_eV": 5.0, "largest_move_of_a_slab_atom_Å": 1.69, "the_last_copy_is_bonded": "O to 2 Hf", "the_last_copy's_wavenumbers_cm-1": "254 494 576", "structure_Å": "O 3.15 4.46 1.93; O 4.25 7.27 2.26; O 6.81 0.00 1.82; O 4.80 2.44 0.89; O 3.29 10.02 1.75; O 8.49 2.68 1.90; O 6.67 5.47 1.94"}}], "denser_layers": "With 8 copies PET-MAD's relaxations left no such layer: one of the slab's atoms left its site (61 starts); two copies came within bonding distance (3 starts). DFT didn't try that count. So the last row is where the search ended, and a real layer may saturate before or after it.", "lower_structures": ["In rev-vdW-DF2, with 6 in the cell, a start in which one of the slab's atoms left its site ended 2.41 eV a cell lower, so that layer is at best metastable.", "In rev-vdW-DF2, with 7 in the cell, a start in which one of the slab's atoms left its site ended 3.23 eV a cell lower, so that layer is at best metastable."], "doubts": ["Some of these results are doubtful; see the notes after them."], "notes_on_the_results": {"doubts": ["With 4, 6, 7 in the cell, atoms of the slab move by up to 1.7 Å, which the listed structures don't show. So those energies include a lifting of atoms or a rebuilding of the face, which wasn't searched for itself. They can lie several eV a cell above the lowest, so no further copy's energy is listed between such a row and the next."]}, "run_times": ["a search for a fragment's layers with the learned potential PET-MAD (90 atoms): 1,331 s on 16 vCPUs (AMD EPYC).", "anneals by molecular dynamics, and relaxations with a learned potential, and not DFT, 4 runs (81 to 87 atoms): 49 to 84 s each on one shared H100.", "relaxations with a learned potential, and not DFT, 4 runs (81 to 87 atoms): 1 to 4 s each on one shared H100.", "rev-vdW-DF2 relaxation of a slab in our DFT code, 15 runs (80 to 87 atoms): 41 to 615 s each on 16 vCPUs (AMD EPYC, Intel Xeon).", "rev-vdW-DF2 single point on a slab in our DFT code, with a search for lower electronic states, 6 runs (80 to 87 atoms): 29 to 1,016 s each on 16 vCPUs (AMD EPYC, Intel Xeon).", "r²SCAN+rVV10 single point on a slab in our DFT code, with a search for lower electronic states, 5 runs (80 to 87 atoms): 237 to 625 s each on 16 vCPUs (AMD EPYC, Intel Xeon).", "optB88-vdW single point on a slab in our DFT code, with a search for lower electronic states, 5 runs (80 to 87 atoms): 62 to 164 s each on 16 vCPUs (AMD EPYC, Intel Xeon).", "RPBE single point on a slab in our DFT code, with a search for lower electronic states, 5 runs (80 to 87 atoms): 51 to 144 s each on 16 vCPUs (AMD EPYC, Intel Xeon).", "rev-vdW-DF2 force constants of an adsorbate by finite differences in our DFT code, 4 runs (81 to 87 atoms): 117 to 288 s each on 16 vCPUs (AMD EPYC, Intel Xeon)."]}